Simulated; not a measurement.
{"formula": "BaZnSiO4", "space_group": "P6_3", "property": "piezoelectric response", "method": {"name": "r²SCAN, from the Berry phases and stresses of strained cells, the Born charges and the vibrations at Γ, at 0 K", "program": "dft", "known_error": "In our tests of r²SCAN on three crystals like wurtzite, d₃₃ was 2 to 20% from the measured one, and a soft crystal's coefficients, or those whose electrons' and atoms' parts largely cancel, can be much further off."}, "notes": ["The coefficients are the independent ones of one domain, in Voigt's notation, with x along a and y in the plane of a and b. e is for a held strain, and d for a free crystal.", "The remaining notes are on the crystal's structure and ground state.", "The gap in r²SCAN is typically 20 to 30% too narrow, by our tests."], "caution": "Some of these results are doubtful; see the notes after them.", "values": {"largest_longitudinal_e_C_per_m2": null, "largest_longitudinal_d_pC_per_N": null, "largest_shear_d_pC_per_N": null, "size_of_hydrostatic_d_pC_per_N": null, "largest_longitudinal_g_mV_m_per_N": null, "largest_thickness_coupling_k2_percent": null, "largest_shear_thickness_coupling_k2_percent": null, "largest_clamped_film_e31f_C_per_m2": null, "largest_harvesting_figure_GPa": null, "e_C_per_m2": null, "d_pC_per_N": null}, "structure": {"cell": {"a": 9.097, "c": 8.727}, "sites": [["Ba", "2a", 0, 0, 0], ["Ba", "2b", "1/3", "2/3", 0.0291], ["Ba", "2b", "1/3", "2/3", 0.5301], ["Zn", "6c", 0.0107, 0.3299, 0.2171], ["Si", "6c", 0.0119, 0.3399, 0.8185], ["O", "6c", 0.0657, 0.3486, 0.9979], ["O", "6c", 0.0882, 0.2344, 0.7297], ["O", "6c", 0.0957, 0.5349, 0.757], ["O", "6c", 0.1945, 0.7616, 0.3009]], "relaxed_in": "r²SCAN", "starting_structure": "a calculated one from the Materials Project"}, "ground_state": {"method": "r²SCAN", "program": "dft", "energy_above_hull_meV_per_atom": 10, "magnetic_order": "none"}, "notes_on_the_results": {"notes": ["The numbers that follow are only as calculated, and are too unsure to count as results. A small error in the forces would change the coefficients e by more than a quarter, mostly through the vibration at 17 cm⁻¹. That vibration's kinetic energy is 52% O and 36% Ba.", "Piezoelectric stress coefficients, with x along a and y in the plane of a and b: e₁₄ = 0.91, e₁₅ = 0.38, e₃₁ = 0.03 and e₃₃ = −0.13 C/m². Strain coefficients, for a free crystal, as calculated but too unsure to count: d₁₄ = 22.6, d₁₅ = 9.5, d₃₁ = 0.5 and d₃₃ = −1.5 pC/N.", "Elastic constants, with the atoms free and no field: C₁₁ = 135, C₁₂ = 72.2, C₁₃ = 53.7, C₃₃ = 125 and C₄₄ = 40.3 GPa.", "The longitudinal e is largest in size along any direction 58° from c, at +0.28 C/m². Of that, +0.02 comes from the electrons with the atoms held, and +0.26 from the atoms' shifts, which follow the vibration at 17 cm⁻¹ (52% O and 36% Ba, by kinetic energy).", "A plate's most nearly longitudinal thickness vibration has a coupling k² of up to 0.2%, with the plate's normal along any direction 54° from c. Along it, the stiffness against stretching is 133 GPa. A shear thickness vibration's k² is too unsure to count as a result, since a small error in the forces would change it by more than a quarter.", "A clamped film's transverse coefficient e₃₁,f is too unsure to count as a result, since a small error in the forces would change it by more than a quarter.", "The strain coefficients d are too unsure to count one by one, since together they would change by more than a quarter with C₁₁, C₂₂, … C₆₆ each 1 GPa stiffer and the vibrations stiffer by their likely error. Most of that change comes from the vibrations, the lowest of which is at 17 cm⁻¹. So stiffened, the largest longitudinal d would be 1.5 pC/N and the largest shear coefficient would be 5.7 pC/N. A plate's largest voltage coefficient g is less sensitive, and is 15.2 mV m/N in size, with the field along c. The hydrostatic coefficient, which is the polarisation that an equal pressure on all sides gives, is less sensitive, and is 0.4 pC/N in size. For a field along the polar axis, in whichever sense gives the larger result, the least of the three principal strain coefficients is −0.5 pC/N. That is no further from zero than its error of 0.8 pC/N, so its sign isn't settled.", "Those oversensitive figures came out as follows: the shear k² 2.6%, e₃₁,f 1.00 C/m², e₃₁,f²/ε 3.1 GPa, the largest longitudinal d 3.6 pC/N and the largest shear coefficient 22.6 pC/N.", "The lowest vibration at Γ, at 17 cm⁻¹, is too near zero to tell whether the crystal would distort."]}, "run_times": {"this_property": ["r²SCAN DFPT Γ-point phonons, permittivity and Born charges with their ground state (42 atoms, 3×3×3 k-mesh, further k-points of its own for the field's response): 4.0 min on 16 vCPUs (AMD EPYC).", "r²SCAN single point with Berry-phase polarisation, 3 runs (42 atoms, 3×3×3 k-mesh): 3.6 to 3.7 min each on 4 vCPUs (AMD EPYC), summing to 11 min.", "r²SCAN single point with Berry-phase polarisation, 2 runs (42 atoms, 3×3×3 k-mesh): 2.5 to 4.0 min each on 16 vCPUs.", "Together these used 3.5 vCPU-hours."]}}